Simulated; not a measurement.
{"formula": "Na2PdBr6", "space_group": "P2_1/c", "property": "Bader charges", "method": {"name": "r²SCAN+rVV10, with Bader's analysis of the density", "program": "our DFT code", "known_error": "In our tests on over 100 crystals, our DFT code's and VASP's mean charges of an element differed by 0.01 e in the median, and by about 0.3 e at most, in perchlorates, where our DFT code's match a calculation with all the electrons."}, "notes": ["A Bader charge is not an oxidation state: in a salt it's usually smaller, and in an alloy it also counts how the atoms share the space.", "Our own script averages the atoms' charges, and gives any maximum of the density on a bond between two like atoms of a non-metal or metalloid to those atoms.", "The remaining notes are on the crystal's structure and ground state.", "In our tests on compounds of Rh, Ir, Pd, Pt or Au with oxygen or a halogen, the gap in r²SCAN+rVV10 was typically 30 to 50% narrower than HSE06's, which may itself be too wide."], "values": {"mean_charges_e": {"Na": 0.89, "Pd": 0.71, "Br": -0.41}, "mean_basin_volumes_Å3": {"Na": 9.9, "Pd": 14.2, "Br": 33.7}}, "structure": {"cell": {"a": 6.798, "b": 7.07, "c": 11.873, "beta": 124.11}, "sites": [["Na", "4e", 0.2892, 0.0923, 0.7591], ["Pd", "2a", 0, 0, 0], ["Br", "4e", 0.1349, 0.0113, 0.2427], ["Br", "4e", 0.2288, 0.7026, 0.0458], ["Br", "4e", 0.3517, 0.1911, 0.0554]], "relaxed_in": "r²SCAN+rVV10", "starting_structure": "a calculated one from the Open Quantum Materials Database"}, "ground_state": {"method": "r²SCAN+rVV10", "program": "our DFT code", "energy_above_hull_meV_per_atom": 0, "magnetic_order": "none"}, "run_times": {"this_property": ["Our DFT code, r²SCAN+rVV10 single point with Bader charges (18 atoms, 90 k-points): 27 s on 16 vCPUs (Intel Xeon)."]}}